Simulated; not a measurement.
{"material": "amorphous Si₆₆B₂₇Ca₇ oxynitride with 19% N", "nominal_atomic_percent": {"B": 10.23, "Ca": 2.65, "N": 11.8, "O": 50.31, "Si": 25.01}, "how_its_cells_were_made": "The learned potential PET-MAD-S 1.6 cooled 6 melts of about 100 atoms (starting temperature 4200 to 4500 K) at 110 to 120 K/ps, with its pressure corrected to DFT's, to 45% of their starting temperature, and then to 300 K in a few ps. VASP, in r²SCAN+rVV10 without spin, then relaxed each glass's atoms and volume at 0 K. Springs kept the hot anions from pairing. So fast a quench leaves more disorder than a real glass has, and the composition may really crystallise or unmix.", "cell": "Number 3 of 6. One cell's values scatter about the glass's.", "atoms_in_the_cell": {"B": 11, "Ca": 2, "N": 11, "O": 50, "Si": 24}, "structure": {"method": "A learned potential's quench, last relaxed in r²SCAN+rVV10 by our DFT code.", "cubic_cell_side_angstrom": 10.641, "positions_angstrom": {"B": [[8.94, 8.01, 0.53], [7.21, 3.53, 0.27], [7.37, 2.62, 2.72], [4.73, 9.83, 7.0], [3.71, 3.82, 5.55], [3.91, 7.91, 5.68], [4.08, 1.03, 5.2], [9.06, 8.66, 6.71], [6.3, 0.03, 0.22], [4.38, 5.95, 4.2], [9.44, 2.33, 10.45]], "Ca": [[4.81, 2.81, 3.05], [6.68, 7.85, 2.52]], "N": [[6.04, 6.79, 8.88], [2.41, 6.61, 0.65], [4.43, 8.43, 6.94], [10.48, 2.55, 9.4], [8.1, 8.7, 7.81], [4.43, 0.5, 3.91], [7.88, 7.37, 10.44], [3.65, 2.38, 5.6], [1.46, 3.99, 0.4], [3.93, 0.21, 6.38], [3.13, 6.46, 8.49]], "O": [[2.89, 1.89, 1.62], [8.41, 5.9, 8.05], [1.27, 4.45, 8.15], [6.51, 10.28, 1.51], [0.17, 10.57, 8.76], [4.23, 6.64, 5.42], [4.12, 4.49, 4.43], [0.55, 1.44, 2.48], [5.25, 0.85, 10.5], [1.54, 6.28, 6.24], [4.79, 2.06, 8.07], [8.79, 2.57, 2.78], [9.07, 7.8, 1.93], [0.0, 5.61, 10.07], [9.01, 9.46, 5.6], [1.35, 10.58, 0.42], [6.91, 4.94, 0.43], [0.13, 5.78, 2.1], [6.73, 2.82, 1.45], [3.8, 2.99, 10.09], [10.48, 7.13, 4.25], [10.07, 7.74, 6.78], [6.5, 3.06, 9.72], [8.35, 3.34, 7.05], [6.95, 9.72, 4.08], [9.18, 10.64, 3.16], [4.0, 8.37, 9.68], [3.57, 6.46, 3.11], [8.64, 3.38, 0.0], [9.79, 8.93, 0.0], [5.18, 6.71, 0.94], [6.66, 1.43, 3.27], [6.88, 3.68, 3.7], [7.24, 5.34, 5.76], [10.36, 1.64, 6.85], [5.81, 6.09, 3.73], [9.83, 5.23, 5.96], [3.38, 4.44, 6.71], [9.41, 1.18, 0.61], [2.1, 1.65, 7.99], [8.31, 5.93, 3.38], [8.22, 1.25, 5.35], [7.15, 10.14, 9.93], [3.81, 4.4, 1.59], [3.2, 8.71, 4.81], [2.29, 10.08, 2.72], [5.82, 10.21, 7.72], [8.1, 0.85, 7.92], [1.34, 8.38, 9.54], [4.87, 9.12, 2.76]], "Si": [[9.7, 6.64, 2.93], [2.63, 7.47, 9.81], [1.78, 0.66, 1.8], [0.54, 4.1, 9.55], [4.56, 7.46, 8.37], [6.42, 6.32, 10.53], [5.92, 10.61, 3.07], [0.48, 9.64, 10.05], [5.16, 2.23, 9.62], [2.93, 3.29, 0.73], [7.08, 5.18, 4.16], [7.3, 10.16, 8.33], [8.75, 1.8, 6.78], [9.59, 1.3, 2.25], [3.51, 1.66, 7.19], [3.59, 9.66, 3.58], [0.5, 1.44, 8.26], [7.72, 7.25, 8.67], [8.45, 4.92, 6.76], [3.78, 6.08, 1.58], [8.34, 10.49, 4.54], [2.33, 5.44, 7.4], [0.03, 6.61, 5.79], [0.99, 5.6, 0.75]]}}, "density": {"method": "The volume that VASP's r²SCAN+rVV10 gave after the learned potential's quench.", "known_error": "It was 4% from the measured density (root mean square) in 45 oxide glasses and dense films.", "g_per_cm3": 2.52}, "thermal_conductivity": {"method": "Calculated by the harmonic theory of Allen and Feldman, in r²SCAN+rVV10 without spin, by our plane-wave PAW DFT code. That relaxed the cell's atoms again at its volume, to 0.003 eV/Å, and found its force constants by perturbation theory, at 500 eV and Γ. They were interpolated to 4×4×4 wavevectors, with the long-ranged forces of the Born charges. A mode's diffusivity sums its couplings to the others by the heat flux, and we gave that sum's delta function a Gaussian's standard deviation of 1.8 meV, which is four spacings of the lower half of the modes. The modes have Bose–Einstein statistics, and the structure is frozen at every temperature. Anharmonicity, the long free paths of sound waves, any electrons' heat and a film's interfaces are left out.", "known_error": "It usually reads low, and it failed its check on films. For about 55 bulk oxide glasses at room temperature, it gave a median 0.8 of the measured value, and 0.65 to 1.1 for eight in ten. About a quarter of those were measured as diffusivities, which we multiplied by our own heat capacities. For 19 oxide and nitride films the median was 0.8 too, but that range was 0.5 to 1.6, and it predicted the changes between one laboratory's films no better than assuming none. In–Zn and In–Ga–Zn oxides read 0.45 to 0.75, and no oxide of Hf or Zr could be checked. Other temperatures are nearly unchecked, and the cold values can be much lower still, as Si₃N₄'s was at 100 K.", "at_300_k_w_per_m_k": 1.03, "along_x_y_and_z_at_300_k_w_per_m_k": [0.974, 1.0, 1.1], "by_temperature_w_per_m_k": {"100 K": 0.448, "150 K": 0.664, "200 K": 0.822, "250 K": 0.938, "300 K": 1.03, "400 K": 1.15, "500 K": 1.23, "600 K": 1.28}}, "dielectric_response": {"method": "Perturbation theory in r²SCAN+rVV10 by our DFT code, on a shifted 2×2×2 mesh, with the ions' part from the harmonic modes at Γ. One soft mode can dominate that part in a cell.", "known_error": "These weren't themselves checked against measurements. In 356 oxide cells both constants were a median 2% above those of a method in VASP, whose static constant erred by about 25% against measured oxides. That one was 1.6 to 1.8 times too high for five of nine films with much La or Zr, and only 0.4 to 0.6 of the four highest measured constants, those of Nb₂O₅, SrTa₂O₆, LaLuO₃ and a bismuth borate.", "electronic_dielectric_constant": 2.6, "static_dielectric_constant": 5.02, "mean_born_charges_e": {"B": 2.34, "Ca": 2.37, "N": -2.03, "O": -1.73, "Si": 3.26}}, "run_times": ["r²SCAN+rVV10 relaxation, perturbation theory with a field and Allen–Feldman sums in our DFT code (98 atoms): 562 s on 16 vCPUs (AMD EPYC)."]}